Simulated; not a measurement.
{"formula": "AgNO2", "space_group": "Imm2", "property": "lattice thermal conductivity", "of": {"temperature_K": 600}, "method": {"name": "the phonons' Boltzmann equation by relaxation times, with three-phonon and isotope scattering, and wave-like tunnelling between branches, on forces from r²SCAN+rVV10", "program": "The DFT code and phono3py 4.13, with our own scripts for the force constants", "known_error": "In our tests near 300 K, some in PBEsol, crystals that were too anharmonic for this method or had imaginary modes came out at 0.3 to 4 times the measured value."}, "notes": ["Wavevectors q are in the reciprocal axes of the conventional cell.", "The remaining notes are on the crystal's structure and ground state.", "r²SCAN+rVV10 puts Cu's and Ag's filled d levels too high, so such a compound's gap is typically 0.8 to 1.5 eV too narrow, and can close."], "caution": "Some of these results are doubtful; see the notes after them.", "values": {"conductivity_W_per_m_K": null}, "structure": {"cell": {"a": 3.159, "b": 6.336, "c": 5.115}, "sites": [["Ag", "2a", 0, 0, 0], ["N", "2a", 0, 0, 0.4414], ["O", "4d", 0, 0.1662, 0.5738]], "relaxed_in": "r²SCAN+rVV10", "starting_structure": "a measured one from the Crystallography Open Database"}, "ground_state": {"method": "r²SCAN+rVV10", "program": "dft", "energy_above_hull_meV_per_atom": 103, "magnetic_order": "none"}, "notes_on_the_results": {"notes": ["The conductivity isn't settled, since the fitted force constants give imaginary phonons, among them a long sound wave of 5i cm⁻¹ at q = (1/13, 0, 0) (in the Brillouin zone of Imm2), moving the atoms mostly along b, with 70% of its kinetic energy on Ag and 21% on O, which may be the fit's error or a real instability.", "With the imaginary modes simply left out, phono3py gives 1.1 W/(m K) at 600 K, as a mean over directions, with principal values from 0.60 to 1.4. That is by relaxation times and tunnelling, and without four-phonon scattering. It may be far off, and counts as no value. In our test in DFT, five real crystals with modes of up to 110i cm⁻¹ came out at 0.3 to 1.9 times their measured conductivities.", "Its harmonic spectrum, by frozen waves, leaves it unsettled whether any mode is imaginary. The lowest came out at 7i cm⁻¹ at q = (0, 1/2, 1/2).", "The remaining notes are on the crystal's structure and ground state.", "Its volume ends 9% smaller and its cell's a ends 10% shorter than in the measured structure from which it began, which is beyond the usual error.", "The crystal's strongest bonds, judged by their lengths, formed chains before its relaxation, and now form a three-dimensional network."]}, "run_times": {"this_property": ["Drawing of randomly displaced supercells: 1 s on 4 vCPUs (AMD EPYC).", "r²SCAN+rVV10 single point, 34 runs: from 6 s (32 atoms, 16 k-points) to 35 s (28 atoms, 24 k-points) on 16 vCPUs (Intel Xeon), summing to 8.2 min.", "r²SCAN+rVV10 single point, 162 runs: from 6 s (16 atoms, 24 k-points) to 79 s (32 atoms, 12 k-points) on 4 vCPUs (Intel Xeon), summing to 71 min.", "r²SCAN DFPT permittivity and Born charges with their ground state (4 atoms, 288 k-points, further k-points of its own for the field's response): 52 s on 4 vCPUs (Intel Xeon).", "phono3py, harmonic phonons, after a fit of force constants to given forces (4 atoms, 3,762 q-points): 22 s on 16 vCPUs (AMD EPYC).", "phono3py, phonon Boltzmann transport by relaxation times with three-phonon scattering, after a fit of force constants to given forces (4 atoms, 3,762 q-points): 3.7 min on 16 vCPUs (AMD EPYC).", "Together these used 8.1 vCPU-hours."]}}